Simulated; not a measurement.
{"formula": "Rb2AcF6", "space_group": "Immm", "property": "electric field gradients and quadrupole couplings", "method": {"name": "r²SCAN", "program": "dft", "known_error": "In our tests on 74 crystals, none a known magnet or with a U, 83 quadrupole couplings lay typically 10% from the measured ones, but small ones can be far off, and in four salts with nearly degenerate d orbitals Fe's Mössbauer splittings were mostly 1.6 to 3 times too large."}, "notes": ["The gradients are for atoms at rest. Vzz is the tensor's principal value of largest size. A coupling is the size of eQVzz/h, for the isotope's tabulated quadrupole moment Q (Stone, IAEA, INDC(NDS)-0833, 2021). A site's number counts its element's sites in the structure's order.", "We haven't compared a gradient at Ac with measurement, so the known error doesn't cover it.", "The gradients are those of the magnetic state, whose order, uneven filling of the orbitals or slight distortion can give a site a gradient or an asymmetry that the structure's symmetry forbids. Where it makes a site's atoms differ, the largest is given. An NQR line leaves out the hyperfine field of that order, which would split it.", "The values leave out spin–orbit coupling.", "The remaining notes are on the crystal's structure and ground state.", "The ground state's two gaps alone don't show whether spin–orbit coupling has inverted the bands.", "r²SCAN can give a metal moments that are too large, or that the real one lacks, and can choose the wrong order."], "caution": "Some of these results are doubtful; see the notes after them.", "values": {"sites": {"Rb": {"Vzz_1e21_V_per_m2": -1.73, "asymmetry": 0.32, "Vzz_axis": "along b", "isotope": "87Rb", "quadrupole_coupling_size_MHz": 5.59, "highest_NQR_line_MHz": 2.84}, "Ac": {"Vzz_1e21_V_per_m2": 55.5, "asymmetry": 0.1}, "F1": {"Vzz_1e21_V_per_m2": -3.14, "asymmetry": 0.93}, "F2": {"Vzz_1e21_V_per_m2": 11.3, "asymmetry": 0.05}}}, "structure": {"cell": {"a": 4.38, "b": 6.413, "c": 13.215}, "sites": [["Rb", "4i", 0, 0, 0.3349], ["Ac", "2a", 0, 0, 0], ["F", "4h", 0, 0.2941, 0.5], ["F", "8l", 0, 0.2225, 0.1463]], "relaxed_in": "r²SCAN", "starting_structure": "a calculated one from the Alexandria database"}, "ground_state": {"method": "r²SCAN", "program": "dft", "energy_above_hull_meV_per_atom": 101, "magnetic_order": "ferromagnetic", "kind_of_order_is_decided_in_this_method": false}, "notes_on_the_results": {"notes": ["At Ac, F1 and F2, a coarser mesh of k-points may change the gradient by up to a quarter, or by 0.04 × 10²¹ V/m² where it is small.", "Where the asymmetry is near 1, Vzz's sign and axis say little.", "The remaining notes are on the crystal's structure and ground state.", "Another structure of this formula, one built by analogy with a form of Rb₂TbF₆, in space group C2/c, lies 40 meV per atom below the crystal.", "The magnetic order is undecided, since the lowest states are too close to rank with confidence.", "The crystal's carriers and moments are those of holes in its anions' p bands. A functional without exact exchange spreads such holes too far, and so can a hybrid on the same symmetric structure. A real crystal would probably trap them, on single anions or in bonds between two, and not be a magnetic metal."]}, "run_times": {"this_property": ["r²SCAN single point with electric field gradients, 2 runs (9 atoms, spin-polarised): 32 s (1,024 k-points) and 2.4 min (2,560 k-points) on 16 vCPUs (Intel Xeon)."]}}